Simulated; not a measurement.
{"formula": "Ca2Rh2Ga3Sn", "space_group": "Cm", "property": "Mössbauer parameters", "of": {"nucleus": "119Sn"}, "method": {"name": "r²SCAN", "program": "dft", "known_error": "In our tests its isomer shifts missed 27 measured ones by 0.12 mm/s on average, and its splittings were typically a quarter off, and too large for tin(II)."}, "notes": ["The parameters are for atoms at rest. Velocities are for the γ ray of 23.87 keV. The splitting has the sign of eQVzz, for the excited level's tabulated quadrupole moment Q of −132 mb (Stone, IAEA, INDC(NDS)-0833, 2021).", "The isomer shift is against CaSnO₃ or SnO₂, from the density at the nucleus by a straight line that is fitted to the measured shifts of 27 sites. How well it ranks similar crystals hasn't been tested.", "Spin–orbit coupling is left out, which can move the gradients at and beside Sn. In our tests it moved some heavy elements' by next to nothing, and Bi's in Bi₂Se₃ by over half."], "values": {"sites": {"Sn": {"isomer_shift_mm_per_s": 1.81, "quadrupole_splitting_mm_per_s": -1.05, "Vzz_1e21_V_per_m2": 12.6, "asymmetry": 0.0, "Vzz_axis": "along a"}}}, "structure": {"cell": {"a": 10.474, "b": 4.225, "c": 7.151, "beta": 90.23}, "sites": [["Ca", "2a", 0, 0, 0], ["Ca", "2a", 0.1297, 0, 0.5221], ["Rh", "2a", 0.2725, 0, 0.0119], ["Rh", "2a", 0.8475, 0, 0.5263], ["Ga", "2a", 0.4035, 0, 0.7143], ["Ga", "2a", 0.7172, 0, 0.8257], ["Ga", "2a", 0.7204, 0, 0.2098], ["Sn", "2a", 0.4203, 0, 0.3171]], "relaxed_in": "r²SCAN", "starting_structure": "a calculated one from the Open Quantum Materials Database"}, "ground_state": {"method": "r²SCAN", "program": "dft", "energy_above_hull_meV_per_atom": 41, "magnetic_order": "none"}, "notes_on_the_results": {"notes": ["By Löwdin's projections, Sn's valence shell holds 1.30 s and 2.74 p electrons, of which the p orbital along the axis of Vzz holds 0.85 electrons, and the two across it 0.94 each on average. These counts move charge from anions to cations, so they compare only between sites with like neighbours, and to about 0.03 electron. In our tests an imbalance of under 0.2 electron followed the gradient poorly. In a few test crystals an s electron was worth about +3.6 mm/s of shift, and a p electron −0.4."]}, "run_times": {"this_property": ["r²SCAN single point with electric field gradients, 2 runs (8 atoms): 29 s (1,296 k-points) and 52 s (2,520 k-points) on 16 vCPUs (AMD EPYC).", "r²SCAN single point (8 atoms, 576 k-points): 22 s on 16 vCPUs (AMD EPYC).", "Together these used 27 vCPU-minutes."]}}